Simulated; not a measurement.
{"formula": "Ir3Zn4", "space_group": "P6_3/m", "property": "plasma frequency and Fermi velocity", "method": {"name": "r²SCAN", "program": "The DFT code and BoltzTraP2 26.3.1", "known_error": "In our tests on 28 metals, its plasma frequencies missed the measured ones by 13% in the median and were mostly too high, most of all in the magnets Fe and FeSn, at 1.7 and 2.6 times the measured."}, "notes": ["BoltzTraP2 interpolated the bands from 2394 irreducible k-points. The sums over the Fermi surface are at 300 K, without spin–orbit coupling. The plasma frequency is Drude's, unscreened. All electrons are taken to have one mean free path λ, which isn't calculated. Correlations that make electrons heavier are left out."], "structure": {"cell": {"a": 7.077, "c": 4.477}, "sites": [["Ir", "6h", 0.0369, 0.2462, 0.25], ["Zn", "2c", "1/3", "2/3", 0.25], ["Zn", "6h", 0.4615, 0.3794, 0.25]], "relaxed_in": "r²SCAN", "starting_structure": "a calculated one from the Open Quantum Materials Database"}, "values": {"plasma_frequency_eV": 3.5, "rms_fermi_velocity_1e5_m_per_s": 3.8, "resistivity_times_mean_free_path_1e-16_ohm_m2": 17.3, "lowest_plasma_frequency_eV": 3.13, "highest_plasma_frequency_eV": 4.13, "resistivity_times_mean_free_path_along_best_axis_1e-16_ohm_m2": 13.1, "resistivity_times_mean_free_path_along_worst_axis_1e-16_ohm_m2": 20.5}, "ground_state": {"method": "r²SCAN", "program": "dft", "energy_above_hull_meV_per_atom": 105, "magnetic_order": "none"}, "notes_on_the_results": {"notes": ["The plasma frequency is 3.13 eV in the ab plane and 4.13 along c, with a root mean square of 3.50. On their own k-mesh, these sums have 0.45 states per eV and atom at the Fermi level.", "The resistivity times λ is 20.5 × 10⁻¹⁶ Ω m² in the ab plane and 13.1 along c, with a harmonic mean of 17.3."]}, "run_times": {"this_property": ["r²SCAN single point with band energies, 10 runs (14 atoms, 324 k-points): from 8 s (bands at 54 k-points) to 47 s (bands at 1,197 k-points) on 16 vCPUs, summing to 4.2 min.", "BoltzTraP2, band interpolation and Boltzmann transport, 5 runs (14 atoms, 6 bands): from 7 s (54 irreducible k-points) to 34 s (2,394 irreducible k-points) on 4 vCPUs (Intel Xeon), summing to 66 s.", "Together these used 71 vCPU-minutes."]}}